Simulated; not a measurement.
{"formula": "Np3ZrP4", "space_group": "Cmmm", "property": "orbital make-up of the electronic states", "method": {"name": "r²SCAN, with Löwdin's projections of the states", "program": "our DFT code", "known_error": "In our tests on 61 crystals, our DFT code and VASP agreed within 0.05 eV on a centre and 1 point on a share nine times in ten, but another choice of orbitals often changes a share by 10 to 60% of itself, and typically moves a centre by 0.1 eV, or by 0.3 for an early metal's d and 0.7 for a metal's p."}, "notes": ["Our DFT code projects the states on free atoms' orbitals, made orthogonal by Löwdin's method, and our own script averages over energy, so counts and shares are approximate.", "A shell's centre is the mean energy of the middle 80% of its filled states, over all its element's atoms, and its marks are the means around their 10% and 90% points. Its count includes its share of the bonds, so a formally empty shell has one too.", "Energies are from the Fermi level, and states are counted down to −12 eV, or −17 for Np 6d, Zr 4d and P 3p. A shell may have gaps between its marks, so its centre is a mean and needn't be a level. Weight in a distant band can pull a mark far out, and the centre too.", "In reality the 5f states of Np are much changed by spin–orbit coupling and by correlation, which are left out, so their figures are only a rough guide.", "Densities of states are of both spins, and are converged to about 5%, except beside narrow peaks and in dips. Those at the Fermi level are averaged over about 0.1 eV, so beside a steep edge they take in its tail.", "The rest of the states lies in shells that aren't named, such as most elements' outer s, or in no orbital, as between the atoms. Most metals' empty p shells aren't projected on, so their neighbours' counts and shares take in part of that weight.", "The d shell of Np is wide enough to take in part of the neighbours' states, so its weight in the filled states and at the Fermi level can be too high.", "The remaining notes are on the crystal's structure and ground state.", "A partly filled 5f shell has several states in r²SCAN, and a calculation can end in one that is up to 0.1 eV per atom above the lowest, with another gap and another ranking of the magnetic orders. In our tests, r²SCAN's volumes for metals with moments on uranium, plutonium or americium ran from 6% too small to 15% too large.", "The ground state's moments on neptunium are the spins alone, without the orbital moments that spin–orbit coupling brings. The real moments on neptunium, and their order, may be quite different, and in many such metals they vanish.", "DFT can miss strong correlation in the 5f bands of neptunium, so the real states at the Fermi level may be quite different.", "r²SCAN can give a metal moments that are too large, or that the real one lacks, and can choose the wrong order."], "caution": "The crystal's structure or ground state is in some doubt; see the notes after the results.", "values": {"filled_shells": {"Np 6d": {"electrons_per_atom": 2.4, "centre_eV": null, "lower_mark_eV": null, "upper_mark_eV": -0.9}, "Np 5f": {"electrons_per_atom": 4.1, "centre_eV": -0.99, "lower_mark_eV": -2.2, "upper_mark_eV": -0.5}, "Zr 4d": {"electrons_per_atom": 2.8, "centre_eV": -2.83, "lower_mark_eV": null, "upper_mark_eV": -0.6}, "P 3p": {"electrons_per_atom": 3.6, "centre_eV": -3.04, "lower_mark_eV": -4.5, "upper_mark_eV": -1.9}}, "states_at_the_fermi_level_per_eV_per_atom": 0.51, "mean_states_per_eV_per_atom_in_ranges_from_the_fermi_level": {"−1.5 to 0 eV": 1.08, "−0.3 to 0 eV": 0.39, "0 to 0.3 eV": 0.51, "0 to 1.5 eV": 1.1}, "shares_at_the_fermi_level_percent": {"Np 5f": 43, "Np 6d": 22, "Zr 4d": 19, "P 3p": 12, "the rest": 4}, "states_at_the_fermi_level_per_eV_per_atom_of_its_element": {"Np 6d": 0.3, "Np 5f": 0.59, "Zr 4d": 0.78, "P 3p": 0.13}}, "structure": {"cell": {"a": 7.957, "b": 11.228, "c": 3.989}, "sites": [["Np", "2a", 0, 0, 0], ["Np", "4f", 0.25, 0.25, 0.5], ["Zr", "2b", 0.5, 0, 0], ["P", "4h", 0.2648, 0, 0.5], ["P", "4i", 0, 0.2574, 0]], "relaxed_in": "r²SCAN", "starting_structure": "a calculated one from the Alexandria database"}, "ground_state": {"method": "r²SCAN", "program": "our DFT code", "energy_above_hull_meV_per_atom": 0, "magnetic_order": "ferromagnetic", "kind_of_order_is_decided_in_this_method": false}, "notes_on_the_results": {"notes": ["Part of Np 6d lies far down, among the s bands, which pull its lower mark down to −10.2 eV, and can pull its centre too, which comes out at −3.60 eV, so neither is given as a value.", "Part of Zr 4d lies far down, among the s bands, which pull its lower mark down to −7.2 eV, so that isn't given as a value.", "Within 1.5 eV of the Fermi level the density of states, per eV and atom and averaged over about 0.1 eV, is highest (2.44) at −0.85 eV. It stays above half of that from −1.23 to −0.63 eV. Within 1.5 eV of the Fermi level it is lowest (0.29) at −1.45 eV.", "The remaining notes are on the crystal's structure and ground state.", "The magnetic order is undecided, since an order that lay near or below parallel spins in rougher runs has no final run on this structure.", "Relaxing the crystal in its magnetic order failed or led to another order, so its structure is not its own minimum.", "A distortion to a lower symmetry strains the crystal by up to 0.4%, which is averaged out in the structure that is given."]}, "run_times": {"this_property": ["Our DFT code, r²SCAN single point with density of states, with its SCF unconverged, 2 runs (16 atoms, 12×12×12 k-mesh for the density of states, spin-polarised): 4.7 min (7×7×7 k-mesh) and 9.6 min (10×10×10 k-mesh) on 16 vCPUs (AMD EPYC).", "Our DFT code, r²SCAN single point with density of states, 2 runs (16 atoms, 12×12×12 k-mesh for the density of states, spin-polarised): 9.4 min (7×7×7 k-mesh) and 26 min (10×10×10 k-mesh) on 32 vCPUs.", "Together these used 23 vCPU-hours."]}}